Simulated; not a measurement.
{"formula": "AgRhO3", "space_group": "Pmma", "property": "plasma frequency and Fermi velocity", "method": {"name": "r²SCAN", "program": "The DFT code and BoltzTraP2 26.3.1", "known_error": "In our tests on 28 metals, its plasma frequencies missed the measured ones by 13% in the median and were mostly too high, most of all in the magnets Fe and FeSn, at 1.7 and 2.6 times the measured."}, "notes": ["BoltzTraP2 interpolated the bands from 7353 irreducible k-points. The sums over the Fermi surface are at 300 K, without spin–orbit coupling. The plasma frequency is Drude's, unscreened. All electrons are taken to have one mean free path λ, which isn't calculated. Correlations that make electrons heavier are left out.", "These are the figures of the magnetic order that is given, and can change much with that order.", "The remaining notes are on the crystal's structure and ground state.", "Without a U, r²SCAN can turn an insulating oxide or halide with moments into a metal.", "r²SCAN can give a metal moments that are too large, or that the real one lacks, and can choose the wrong order."], "caution": "The crystal's structure or ground state is in some doubt; see the notes after the results.", "values": {"plasma_frequency_eV": 2.36, "rms_fermi_velocity_1e5_m_per_s": 2.1, "resistivity_times_mean_free_path_1e-16_ohm_m2": 20.8, "lowest_plasma_frequency_eV": 1.37, "highest_plasma_frequency_eV": 3.47, "resistivity_times_mean_free_path_along_best_axis_1e-16_ohm_m2": 10.6, "resistivity_times_mean_free_path_along_worst_axis_1e-16_ohm_m2": 55.3}, "structure": {"cell": {"a": 7.216, "b": 3.046, "c": 5.292}, "sites": [["Ag", "2e", 0.25, 0, 0.4859], ["Rh", "2b", 0, 0.5, 0], ["O", "2f", 0.25, 0.5, 0.1251], ["O", "4i", 0.0302, 0, 0.7577]], "relaxed_in": "r²SCAN", "starting_structure": "a calculated one from the Alexandria database"}, "ground_state": {"method": "r²SCAN", "program": "dft", "energy_above_hull_meV_per_atom": 64, "magnetic_order": "antiferromagnetic", "kind_of_order_is_decided_in_this_method": false}, "notes_on_the_results": {"notes": ["The plasma frequency is 3.47 eV along a, 1.65 along b and 1.37 along c, with a root mean square of 2.36. On their own k-mesh, these sums have 0.56 states per eV and atom at the Fermi level.", "The resistivity times λ is 10.6 × 10⁻¹⁶ Ω m² along a, 30.7 along b and 55.3 along c, with a harmonic mean of 20.8.", "The remaining notes are on the crystal's structure and ground state.", "The magnetic order is undecided, since the lowest states are too close to rank with confidence."]}, "run_times": {"this_property": ["r²SCAN single point with band energies, 36 runs (20 atoms, 360 k-points, spin-polarised): from 24 s (bands at 72 k-points) to 61 s (bands at 409 k-points) on 16 vCPUs (AMD EPYC), summing to 26 min.", "BoltzTraP2, band interpolation and Boltzmann transport, 5 runs (20 atoms, 20 bands): from 4 s (72 irreducible k-points) to 41 s (2,674 irreducible k-points) on 4 vCPUs (Intel Xeon), summing to 63 s.", "BoltzTraP2, band interpolation and Boltzmann transport (20 atoms, 20 bands, 7,353 irreducible k-points): 5.7 min on 32 vCPUs (AMD EPYC).", "Together these used 10 vCPU-hours."]}}